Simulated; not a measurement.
{"formula": "LiMgPd2Al2", "space_group": "P-3m1", "property": "plasma frequency and Fermi velocity", "method": {"name": "r²SCAN", "program": "The DFT code and BoltzTraP2 26.3.1", "known_error": "In our tests on 28 metals, its plasma frequencies missed the measured ones by 13% in the median and were mostly too high, most of all in the magnets Fe and FeSn, at 1.7 and 2.6 times the measured."}, "notes": ["BoltzTraP2 interpolated the bands from 238 irreducible k-points. The sums over the Fermi surface are at 300 K, without spin–orbit coupling. The plasma frequency is Drude's, unscreened. All electrons are taken to have one mean free path λ, which isn't calculated. Correlations that make electrons heavier are left out."], "values": {"plasma_frequency_eV": 5.96, "rms_fermi_velocity_1e5_m_per_s": 9.13, "resistivity_times_mean_free_path_1e-16_ohm_m2": 13.1, "lowest_plasma_frequency_eV": 5.72, "highest_plasma_frequency_eV": 6.08, "resistivity_times_mean_free_path_along_best_axis_1e-16_ohm_m2": 12.8, "resistivity_times_mean_free_path_along_worst_axis_1e-16_ohm_m2": 13.8}, "structure": {"cell": {"a": 4.372, "c": 5.298}, "sites": [["Li", "1a", 0, 0, 0], ["Mg", "1b", 0, 0, 0.5], ["Pd", "2d", "1/3", "2/3", 0.318], ["Al", "2d", "1/3", "2/3", 0.8306]], "relaxed_in": "r²SCAN", "starting_structure": "a calculated one from the Alexandria database"}, "ground_state": {"method": "r²SCAN", "program": "dft", "energy_above_hull_meV_per_atom": 0, "magnetic_order": "none"}, "notes_on_the_results": {"notes": ["The plasma frequency is 6.08 eV in the ab plane and 5.72 along c, with a root mean square of 5.96. On their own k-mesh, these sums have 0.24 states per eV and atom at the Fermi level.", "The resistivity times λ is 12.8 × 10⁻¹⁶ Ω m² in the ab plane and 13.8 along c, with a harmonic mean of 13.1."]}, "run_times": {"this_property": ["r²SCAN single point with band energies, 3 runs (6 atoms, 486 k-points): from 4 s (bands at 101 k-points) to 7 s (bands at 320 k-points) on 4 vCPUs (AMD EPYC), summing to 18 s.", "BoltzTraP2, band interpolation and Boltzmann transport, 2 runs (6 atoms, 4 bands): 10 s (101 irreducible k-points) and 14 s (238 irreducible k-points) on 4 vCPUs (AMD EPYC).", "Together these used 2.8 vCPU-minutes."]}}